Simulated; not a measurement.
{"formula": "Pd7GaAs2", "space_group": "I4/mmm", "property": "orbital make-up of the electronic states", "method": {"name": "r²SCAN, with Löwdin's projections of the states", "program": "our DFT code", "known_error": "In our tests on 61 crystals, our DFT code and VASP agreed within 0.05 eV on a centre and 1 point on a share nine times in ten, but another choice of orbitals often changes a share by 10 to 60% of itself, and typically moves a centre by 0.1 eV, or by 0.3 for an early metal's d and 0.7 for a metal's p."}, "notes": ["Our DFT code projects the states on free atoms' orbitals, made orthogonal by Löwdin's method, and our own script averages over energy, so counts and shares are approximate.", "A shell's centre is the mean energy of the middle 80% of its filled states, over all its element's atoms, and its marks are the means around their 10% and 90% points. Its count includes its share of the bonds, so a formally empty shell has one too.", "Energies are from the Fermi level, and states are counted down to −12 eV, or −17 for Ga 4s, Ga 4p, As 4s and As 4p. A shell may have gaps between its marks, so its centre is a mean and needn't be a level. Weight in a distant band can pull a mark far out, and the centre too.", "Densities of states are of both spins, and are converged to about 5%, except beside narrow peaks and in dips. Those at the Fermi level are averaged over about 0.1 eV, so beside a steep edge they take in its tail.", "The rest of the states lies in shells that aren't named, such as most elements' outer s, or in no orbital, as between the atoms. Most metals' empty p shells aren't projected on, so their neighbours' counts and shares take in part of that weight."], "structure": {"cell": {"a": 3.966, "c": 20.183}, "sites": [["Pd", "2a", 0, 0, 0], ["Pd", "4d", 0, 0.5, 0.25], ["Pd", "8g", 0, 0.5, 0.0949], ["Ga", "2b", 0, 0, 0.5], ["As", "4e", 0, 0, 0.1698]], "relaxed_in": "r²SCAN", "starting_structure": "a calculated one from the Alexandria database"}, "values": {"filled_shells": {"Pd 4d": {"electrons_per_atom": 9.2, "centre_eV": -3.26, "lower_mark_eV": -5.4, "upper_mark_eV": -1.5}, "Ga 4s": {"electrons_per_atom": 1.2, "centre_eV": -6.77, "lower_mark_eV": -8.5, "upper_mark_eV": -1.1}, "Ga 4p": {"electrons_per_atom": 2.0, "centre_eV": -3.93, "lower_mark_eV": -6.0, "upper_mark_eV": -1.1}, "As 4s": {"electrons_per_atom": 1.6, "centre_eV": -12.27, "lower_mark_eV": -13.1, "upper_mark_eV": -5.0}, "As 4p": {"electrons_per_atom": 3.5, "centre_eV": -4.91, "lower_mark_eV": -6.6, "upper_mark_eV": -1.0}}, "states_at_the_fermi_level_per_eV_per_atom": 0.29, "mean_states_per_eV_per_atom_in_ranges_from_the_fermi_level": {"−1.5 to 0 eV": 0.53, "−0.3 to 0 eV": 0.31, "0 to 0.3 eV": 0.4, "0 to 1.5 eV": 0.4}, "shares_at_the_fermi_level_percent": {"Pd 4d": 51, "As 4p": 27, "Ga 4p": 6, "Ga 4s": 3, "As 4s": 3, "the rest": 10}, "states_at_the_fermi_level_per_eV_per_atom_of_its_element": {"Pd 4d": 0.21, "Ga 4s": 0.093, "Ga 4p": 0.17, "As 4s": 0.044, "As 4p": 0.4}}, "ground_state": {"method": "r²SCAN", "program": "our DFT code", "energy_above_hull_meV_per_atom": 31, "magnetic_order": "none"}, "notes_on_the_results": {"notes": ["Within 1.5 eV of the Fermi level the density of states, per eV and atom and averaged over about 0.1 eV, is highest (0.92) at −1.20 eV. Within 1.5 eV of the Fermi level it is lowest (0.29) at −0.05 eV."]}, "run_times": {"this_property": ["Our DFT code, r²SCAN single point with density of states (10 atoms, 9×9×9 k-mesh, 17×17×17 k-mesh for the density of states): 33 s on 16 vCPUs (AMD EPYC)."]}}